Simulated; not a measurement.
{"formula": "DyMn6Sn6", "space_group": "P6/mmm", "property": "surface energy and work function", "of": {"face": "(1 0 -1 1)", "termination": "2 Sn, with 3 Mn at 0.39 Å beneath it as cut"}, "method": {"name": "r²SCAN on a slab", "program": "our DFT code", "known_error": "In our r²SCAN tests on four faces of Fe and Ni, work functions were 0.25 to 1.0 eV too low, and Fe's mean surface energy matched measurement; other magnets' are untested."}, "notes": ["The slab was started in the crystal's magnetic order, and no other was tried at the face.", "The surface stress is rough: in our test on one face of a metal, it went from 0.8 to 1.9 N/m with the mesh and the thickness.", "The moments are sizes, for each element's outermost atoms, however deep those lie. Each is within a sphere whose radius is about 0.4 of its atom's shortest bond, so a change in that bond at the face changes the value by that alone.", "The cut breaks 17.2 Mn–Sn (2.77 to 2.90 Å), 17.2 Sn–Sn (2.93 to 3.58 Å), 6.9 Dy–Mn (3.62 Å), 6.9 Mn–Mn (2.80 Å) and 3.4 Dy–Sn (3.23 Å) bonds per nm², for the two new faces together.", "The slab is bare and stoichiometric. A learned potential (PET-OMat) chose its cut and starting positions, from which r²SCAN relaxed it. A reconstruction may have been missed, and no other thickness was tried.", "The values leave out spin–orbit coupling.", "The remaining notes are on the crystal's structure and ground state.", "Dy is calculated as trivalent, with its 4f electrons held in the core, so their moment and levels are left out. Its PAW file is pslibrary's, regenerated with an added f projector that was set by agreement with VASP.", "The ground state's values with spin–orbit coupling are our DFT code's without it, plus the changes that VASP finds in r²SCAN, since our DFT code can't add it with our PAW files that hold 4f electrons in the core.", "r²SCAN can give a metal moments that are too large, or that the real one lacks, and can choose the wrong order.", "r²SCAN's large moments on Mn made several metals' volumes over 5% too large in our tests."], "caution": "The crystal's structure or ground state is in some doubt; see the notes after the results.", "values": {"surface_energy_J_per_m2": 0.93, "work_function_eV": 4.36, "tensile_surface_stress_averaged_over_directions_N_per_m": 0.9, "outer_atoms_move_out_from_slab_middle_A": {"Sn": {"least": -0.08, "greatest": 0.12}}, "moment_within_spheres_of_topmost_atoms_μB": {"Mn": 4.04}, "their_moment_within_spheres_in_the_crystal_μB": {"Mn": 3.6}}, "structure": {"cell": {"a": 5.649, "c": 9.076}, "sites": [["Dy", "1a", 0, 0, 0], ["Mn", "6i", 0.5, 0, 0.247], ["Sn", "2c", "1/3", "2/3", 0], ["Sn", "2d", "1/3", "2/3", 0.5], ["Sn", "2e", 0, 0, 0.3385]], "relaxed_in": "r²SCAN", "starting_structure": "a calculated one from the Materials Project", "slab": {"atoms": 52, "thickness_A": 17.3, "surface_cell": {"a": 5.66, "b": 10.65, "gamma": 105.4}}}, "ground_state": {"method": "r²SCAN", "program": "our DFT code", "energy_above_hull_meV_per_atom": 4, "magnetic_order_without_4f_moments": "antiferromagnetic", "kind_of_order_is_decided_in_this_method": false}, "notes_on_the_results": {"notes": ["The remaining notes are on the crystal's structure and ground state.", "The magnetic order is undecided, since the lowest states are too close to rank with confidence.", "In its magnetic order, a distortion strains the crystal by up to 0.5% and shifts atoms by up to 0.03 Å, which is averaged out in the structure that is given."]}, "run_times": {"this_property": ["The learned potential PET-OMat, first guess at the structure, which DFT may not use (26 atoms): 12 s on 4 vCPUs (AMD EPYC).", "The learned potential PET-OMat, screening and relaxations of candidate slabs, 3 runs (at most 96 atoms): from 34 s (1 face) to 94 s (6 faces) on 16 vCPUs (AMD EPYC), summing to 3.0 min.", "Our DFT code, r²SCAN relaxation in a fixed cell, 3 runs (spin-polarised, cell with vacuum): from 2.0 min (52 atoms, 28 k-points, 4 steps) to 6.5 min (78 atoms, 16 k-points, 6 steps) on 16 vCPUs, summing to 13 min.", "Our DFT code, r²SCAN single point, 5 runs (spin-polarised): from 2.3 min to 17 min (both of those: 52 atoms, 60 k-points, cell with vacuum) on 16 vCPUs, summing to 34 min.", "Our DFT code, r²SCAN single point (78 atoms, 36 k-points, spin-polarised, cell with vacuum): 9.2 min on 32 vCPUs (Intel Xeon).", "Together these used 18 vCPU-hours.", "These runs were for 3 cuts of its faces together."]}}